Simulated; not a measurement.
{"material": "Fm-3m Al(100) on Fm-3m HfN(100)", "family": "joints between two conductors", "design": {"substrate": "HfN", "film": "Al", "fit": 1}, "method": "One abrupt interface between two stoichiometric slabs in vacuum, at 0 K, with the film strained to the substrate. Indices are on the axes of each space group's standard setting. Each crystal was relaxed beforehand in r²SCAN+rVV10 in VASP. The learned potential PET-MAD ranked its faces and endings, and with D3 chose the arrangement, and but for magnetic metals and some other magnets set the film's thinning and inner displacements and each slab's far face, which DFT holds as they are. r²SCAN+rVV10 in our DFT code (PAW, 480 eV, dipole correction) relaxed up to 6 Å on each side of the interface, and the same atoms of each slab alone, for up to three pairs of endings. The values are those of the pair with the highest work of separation less the cost of its two cuts, which is the potential's less what the bare slabs gain in DFT.", "check_against_measurements": {"summary": "The works were compared with published values for 30 pairs. The 6 pairs of solid elements, whose values rest on estimated surface energies, were 0.27 J/m² off (root mean square), but the 24 of a metal on a carbide, nitride or boride, mostly measured as liquid drops and then raised by 28% (the median by which the solid metals' calculated surface energies exceed their liquids' measured surface tensions), were 1.3 J/m² too high on average, and their differences hardly beat predicting none (1.15 against 1.26 J/m²). The work functions of 41 faces, nearly all of elements, were 0.31 eV off, and 0.11 eV too low on average. Works between other compounds, and the distance, are unchecked. About a fifth of the library was added after this comparison: most of its magnets, ordered alloys and semimetals, every crystal of over 24 atoms, and those with Pr, Nd or a noble gas.", "properties": {"work of separation": {"bar": "missed, with an error in a change of 1.18 J/m², against a bar of 0.45 and 1.44 for predicting no change", "least_change_taken_as_resolved": "1.45 J/m²"}, "contact potential": {"bar": "missed, with an error in a change of 0.41 eV, against a bar of 0.30 and 0.82 for predicting no change", "least_change_taken_as_resolved": "0.45 eV"}}}, "warnings": ["Nothing tests how far the two crystals would react in time, or whether this interface could be grown. Other faces, endings or oxygen contents can give very different values."], "substrate": {"formula": "HfN", "space_group": "Fm-3m", "lattice_lengths_A": [4.514, 4.514, 4.514], "face": "(100)", "cells_in_the_ending": 1, "outer_planes_before_relaxing": "HfN, HfN at 2.3 Å", "on_the_relaxed_bare_face": "each element's outermost atom lies at a depth of 0.0 Å for N and 0.2 Å for Hf", "bare_work_function_eV": 2.15}, "film": {"formula": "Al", "space_group": "Fm-3m", "lattice_lengths_A": [3.978, 3.978, 3.978], "face": "(100)", "cells_in_the_ending": 1, "outer_planes_before_relaxing": "Al, Al at 2.0 Å", "note": "The lattice lengths are the unstrained crystal's, and the bare levels the strained film's.", "bare_work_function_eV": 4.44}, "fit": "5 cells of Al(100) on 4 of HfN(100), with [031] along [011], in 40.8 Å² and 78 atoms; the film is strained by +1.5% and +1.5% in the plane and −1.5% along its normal", "values": {"work_of_separation_J_per_m2": 1.86, "shortest_distance_across_A": 2.23, "contact_potential_eV": 2.28}, "standard_errors": {}, "definitions": {"work_of_separation_J_per_m2": "The energy to part the interface into two relaxed slabs, with the film still strained.", "shortest_distance_across_A": "The shortest distance between an atom of the substrate and one of the film.", "contact_potential_eV": "The film's work function less the substrate's, on the bare faces that join."}, "search": ["the learned potential PET-MAD, with D3's dispersion, relaxed 32 placings, and has a work of separation of 1.78 J/m² for this one", "HfN ends, before relaxing and in one cell of its face, in HfN, HfN at 2.3 Å"], "other_endings": [], "bonding": "shortest distance across 2.23 Å (Al–N, the film's atom first); contacts within 1.17 times their covalent radii and 0.7 Å of both atoms' shortest: Al–N 2.5 per nm² at 2.23 Å, Al–Hf 9.8 per nm² at 2.92 Å", "structure": {"cell_A": [[6.384, 0.0, 0.0], [0.0, 6.384, 0.0], [0.0, 0.0, 38.4]], "symbols": "Hf N Hf N Hf N Hf N Hf N Hf N Hf N Hf N Hf N Hf N Hf N Hf N Hf N Hf N Hf N Hf N Hf N Hf N Hf N Hf N Hf N Hf N Hf N Hf N Al Al Al Al Al Al Al Al Al Al Al Al Al Al Al Al Al Al Al Al Al Al Al Al Al Al Al Al Al Al", "substrate_atoms": 48, "positions_from_the_learned_potential_A": [[1.6, 1.6, 7.36], [0.01, 6.38, 7.16], [0.0, 6.38, 9.52], [1.6, 1.6, 9.5], [1.6, 1.6, 11.78], [0.0, 0.0, 11.78], [6.38, 0.0, 14.03], [1.6, 1.6, 14.03], [1.59, 1.6, 16.3], [0.0, 0.01, 16.37], [0.01, 6.32, 18.66], [1.6, 1.6, 18.57], [1.6, 4.79, 7.36], [0.01, 3.19, 7.16], [0.0, 3.19, 9.52], [1.6, 4.79, 9.5], [1.6, 4.79, 11.78], [0.0, 3.19, 11.78], [6.38, 3.19, 14.03], [1.6, 4.79, 14.0], [1.59, 4.79, 16.27], [0.0, 3.19, 16.37], [6.32, 3.18, 18.66], [1.6, 4.79, 18.43], [4.79, 1.6, 7.36], [3.2, 6.38, 7.16], [3.19, 6.38, 9.52], [4.79, 1.6, 9.5], [4.79, 1.6, 11.78], [3.19, 0.0, 11.78], [3.19, 0.0, 14.03], [4.79, 1.6, 14.0], [4.78, 1.6, 16.27], [3.19, 0.01, 16.37], [3.25, 0.01, 18.66], [4.79, 1.6, 18.43], [4.79, 4.79, 7.36], [3.2, 3.19, 7.16], [3.19, 3.19, 9.52], [4.79, 4.79, 9.5], [4.79, 4.79, 11.78], [3.19, 3.19, 11.78], [3.19, 3.19, 14.03], [4.79, 4.79, 14.0], [4.78, 4.79, 16.26], [3.19, 3.19, 16.37], [3.18, 3.26, 18.66], [4.79, 4.79, 18.44], [3.52, 0.98, 31.24], [4.15, 2.89, 29.23], [3.52, 0.98, 27.24], [4.18, 2.89, 25.26], [3.5, 1.0, 23.29], [4.09, 2.89, 21.38], [4.79, 4.81, 31.24], [5.43, 0.34, 29.23], [4.79, 4.81, 27.24], [5.4, 0.34, 25.26], [4.79, 4.81, 23.31], [5.48, 0.33, 21.38], [0.96, 6.08, 31.24], [1.6, 1.61, 29.23], [0.96, 6.08, 27.24], [1.6, 1.62, 25.26], [0.99, 6.1, 23.29], [1.59, 1.6, 20.67], [2.24, 3.53, 31.24], [2.88, 5.45, 29.23], [2.24, 3.53, 27.24], [2.87, 5.42, 25.26], [2.21, 3.51, 23.29], [2.88, 5.5, 21.38], [6.07, 2.25, 31.24], [0.32, 4.17, 29.23], [6.07, 2.25, 27.24], [0.33, 4.2, 25.26], [6.09, 2.22, 23.28], [0.31, 4.11, 21.38]], "relaxed_positions_A": [[1.6, 1.6, 7.36], [0.01, 6.38, 7.16], [0.0, 6.38, 9.52], [1.6, 1.6, 9.5], [1.6, 1.6, 11.78], [0.0, 0.0, 11.78], [6.38, 0.0, 14.06], [1.6, 1.6, 14.01], [1.6, 1.6, 16.31], [0.0, 0.0, 16.38], [0.01, 6.33, 18.64], [1.6, 1.6, 18.56], [1.6, 4.79, 7.36], [0.01, 3.19, 7.16], [0.0, 3.19, 9.52], [1.6, 4.79, 9.5], [1.6, 4.79, 11.78], [0.0, 3.19, 11.78], [6.38, 3.19, 14.06], [1.6, 4.79, 13.99], [1.59, 4.79, 16.27], [0.0, 3.19, 16.38], [6.33, 3.19, 18.64], [1.6, 4.79, 18.44], [4.79, 1.6, 7.36], [3.2, 6.38, 7.16], [3.19, 6.38, 9.52], [4.79, 1.6, 9.5], [4.79, 1.6, 11.78], [3.19, 0.0, 11.78], [3.19, 0.0, 14.06], [4.79, 1.6, 13.99], [4.79, 1.6, 16.27], [3.19, 0.0, 16.38], [3.25, 0.01, 18.64], [4.79, 1.6, 18.44], [4.79, 4.79, 7.36], [3.2, 3.19, 7.16], [3.19, 3.19, 9.52], [4.79, 4.79, 9.5], [4.79, 4.79, 11.78], [3.19, 3.19, 11.78], [3.19, 3.19, 14.06], [4.79, 4.79, 13.98], [4.79, 4.79, 16.26], [3.19, 3.19, 16.38], [3.18, 3.25, 18.64], [4.79, 4.79, 18.44], [3.51, 0.97, 31.18], [4.15, 2.89, 29.18], [3.51, 0.97, 27.19], [4.17, 2.88, 25.24], [3.48, 0.99, 23.28], [4.12, 2.89, 21.38], [4.79, 4.8, 31.18], [5.43, 0.33, 29.18], [4.79, 4.8, 27.19], [5.41, 0.34, 25.24], [4.79, 4.8, 23.31], [5.46, 0.33, 21.38], [0.96, 6.08, 31.18], [1.6, 1.61, 29.18], [0.96, 6.08, 27.19], [1.6, 1.61, 25.24], [0.98, 6.11, 23.28], [1.6, 1.6, 20.8], [2.23, 3.52, 31.18], [2.87, 5.44, 29.18], [2.24, 3.53, 27.19], [2.87, 5.42, 25.24], [2.22, 3.5, 23.28], [2.88, 5.47, 21.38], [6.06, 2.25, 31.18], [0.32, 4.16, 29.18], [6.07, 2.25, 27.19], [0.32, 4.18, 25.24], [6.1, 2.23, 23.28], [0.31, 4.13, 21.38]], "largest_force_eV_per_A": 0.015}, "run_times": ["structure search with the learned potential PET-MAD and D3 (78 atoms): 116 s on 16 vCPUs (AMD EPYC).", "r²SCAN+rVV10 relaxation of a slab in our DFT code, 3 runs (30 to 78 atoms): 23 to 201 s each on 16 vCPUs (AMD EPYC, Intel Xeon).", "r²SCAN+rVV10 single point of a slab in our DFT code, 3 runs (30 to 78 atoms): 29 to 139 s each on 16 vCPUs (AMD EPYC, Intel Xeon)."]}